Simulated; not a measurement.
{"formula": "TiPdZn", "space_group": "Ama2", "property": "altermagnetism and spin splitting", "method": {"name": "r²SCAN", "program": "dft", "known_error": "Its classing of a given order agreed with a second analysis for all 137 antiferromagnets in our tests, so it is as sure as the calculated order and structure."}, "notes": ["The remaining notes are on the crystal's structure and ground state.", "r²SCAN can give a metal moments that are too large, or that the real one lacks, and can choose the wrong order."], "caution": "The crystal's structure or ground state is in some doubt; see the notes after the results.", "structure": {"cell": {"a": 4.586, "b": 4.694, "c": 8.29}, "sites": [["Ti", "4b", 0.25, 0.2087, 0], ["Pd", "4b", 0.25, 0.1991, 0.3274], ["Zn", "4b", 0.25, 0.2027, 0.6686]], "relaxed_in": "r²SCAN", "starting_structure": "a calculated one from the Alexandria database"}, "values": {"is_altermagnet": false, "largest_spin_moment_within_a_sphere_μB": 0.6}, "ground_state": {"method": "r²SCAN", "program": "dft", "energy_above_hull_meV_per_atom": 21, "magnetic_order": "antiferromagnetic"}, "notes_on_the_results": {"notes": ["In the calculated order, spins are parallel out to 4.69 Å, and opposed in all of the Ti–Ti pairs at 4.76 Å and in all at 6.40 Å. The real crystal's pattern can be another.", "It isn't an altermagnet, since a translation takes one spin's atoms to the other's, which makes the two spins' bands the same at every k-point. None of the orders that were searched is one.", "The remaining notes are on the crystal's structure and ground state.", "The crystal lies 21 meV per atom above another structure of this formula, one built by analogy with a form of TiPtAl, in space group P6_3/mmc."]}}